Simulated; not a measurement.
{"formula": "MnP4O12", "space_group": "C2/c", "property": "band gap", "method": {"name": "HSE06, without phonons or spin–orbit coupling", "program": "dft", "known_error": "In our tests on 44 magnetic insulators of 3d metals, HSE06 missed the measured gap, mostly an edge of absorption, by 0.7 eV on average, and was usually too wide."}, "notes": ["HSE06's band edges were sought on its k-mesh, at points where the ground state's bands lie at or near their edges, and where its own levels pointed to a narrower gap. So a place that symmetry doesn't fix is usually taken from those bands, and is only rough.", "Coordinates of k are in the reciprocal axes of the conventional cell.", "The remaining notes are on the crystal's structure and ground state.", "r²SCAN+U can choose the wrong magnetic order, or give one to a crystal that really has none."], "caution": "The crystal's structure or ground state is in some doubt; see the notes after the results.", "values": {"band_gap_eV": 1.98, "gap_type": "indirect, but nearly direct", "valence_top_at": "near k = (0.08, 0.67, −0.01)", "conduction_bottom_at": "Γ", "least_direct_gap_eV": 2.0, "least_direct_gap_at": "Γ", "sizes_of_the_largest_moments_within_atomic_spheres_μB": {"Mn": 2.6}}, "structure": {"cell": {"a": 11.639, "b": 8.092, "c": 9.482, "beta": 116.45}, "sites": [["Mn", "4c", 0.25, 0.25, 0], ["P", "8f", 0.0031, 0.2424, 0.4695], ["P", "8f", 0.1863, 0.0069, 0.6976], ["O", "8f", 0.0253, 0.3922, 0.4035], ["O", "8f", 0.0647, 0.1003, 0.1654], ["O", "8f", 0.0726, 0.2315, 0.9328], ["O", "8f", 0.1387, 0.1536, 0.5765], ["O", "8f", 0.2192, 0.4035, 0.8342], ["O", "8f", 0.2412, 0.0715, 0.8631]], "relaxed_in": "r²SCAN+U (U = 1.7 eV on Mn)", "starting_structure": "a calculated one from the Alexandria database"}, "ground_state": {"method": "r²SCAN+U", "program": "dft", "energy_above_hull_meV_per_atom": 65, "band_gap_eV": 0.82, "magnetic_order": "antiferromagnetic"}, "notes_on_the_results": {"notes": ["The remaining notes are on the crystal's structure and ground state.", "The crystal's relaxation began in space group P-1 with 34 atoms in the primitive cell, and ended within 0.03 Å of the higher symmetry of space group C2/c.", "Another structure of this formula, one from the Materials Project in space group Pbcn, lies 33 meV per atom below the crystal."]}, "run_times": {"this_property": ["HSE06 single point with band energies (34 atoms, 3×3×3 k-mesh, bands at 8 k-points, spin-polarised): 2.5 min on 16 vCPUs (Intel Xeon)."]}}